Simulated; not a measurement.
{"formula": "Cu3MnSe2S2", "space_group": "C2", "property": "magnetic ground state among collinear orders", "method": {"name": "r²SCAN", "program": "dft", "known_error": "On metals of V to Ni other than oxides and halides in our tests, it told rightly whether a magnet has a net moment or is an antiferromagnet in 82 of 96, made strong magnets' net moments 14% too large on average, and gave moments to 13 of 22 that have no magnetic order. Its competing phases and elements may have used any of our builds. Put on one zero, their energies agreed within 0.13 meV per atom in nine of ten, but about one magnetic run in fifty ended in another state."}, "notes": ["The moments are spins alone, and a site's is that within a sphere whose radius is about 0.4 of its atom's shortest bond.", "A label such as Cu1 counts that element's sites, in the structure's order.", "The polarisation is averaged over about 0.1 eV.", "Moments that are too large can reverse the polarisation's sign, as they do in iron.", "In our tests r²SCAN made most magnetic metals' net moments too large, a few by over half. A weak moment can be several times too large, and even a large one may not be real.", "Without a U, r²SCAN can turn an insulating sulfide or selenide with moments into a metal, as r²SCAN did GaV₄S₈ in our tests, though most such metals had no gap in HSE06 either."], "caution": "Some of these results are doubtful; see the notes after them.", "values": {"magnetic_order": "ferrimagnetic", "kind_of_order_is_decided_in_this_method": true, "net_moment_μB_per_formula_unit": 2.01, "magnetisation_T": 0.15, "site_moments_μB": {"Cu1": -0.29, "Cu2": -0.29, "Mn": 3.51, "Se": -0.2, "S": -0.16}, "spin_polarisation_at_fermi_level_percent": 76, "list_of_orders": [{"order": "parallel spins on Mn with Cu1 and Cu2 opposed", "energy_meV_per_magnetic_atom": 0}, {"order": "spins opposed in 1/4 of the Mn–Mn pairs at 5.37 Å and 1/4 at 6.57 Å", "energy_meV_per_magnetic_atom": 31}, {"order": "spins opposed in none of the Mn–Mn pairs at 5.37 Å and all at 6.57 Å", "energy_meV_per_magnetic_atom": 56}, {"order": "spins opposed in all of the Mn–Mn pairs at 5.37 Å and half at 6.57 Å", "energy_meV_per_magnetic_atom": 59}]}, "structure": {"cell": {"a": 11.989, "b": 5.371, "c": 5.378, "beta": 116.59}, "sites": [["Cu", "2a", 0, 0, 0], ["Cu", "4c", 0.25, 0.4761, 0.2721], ["Mn", "2b", 0, 0.455, 0.5], ["Se", "4c", 0.1256, 0.727, 0.8768], ["S", "4c", 0.1262, 0.2247, 0.3748]], "relaxed_in": "r²SCAN", "starting_structure": "a calculated one from the Open Quantum Materials Database"}, "ground_state": {"method": "r²SCAN", "program": "dft", "energy_above_hull_meV_per_atom": 40}, "notes_on_the_results": {"notes": ["By their coarse meshes of k-points, the list's energies can be several meV off.", "This is the lowest state found from seven collinear starts. The list's distances and energies, per Mn, are from rougher runs with fewer k-points, on the structure relaxed from parallel spins. With the two compared states relaxed and with the full k-points, the best other state of short period whose large spins aren't parallel (spins opposed in none of the pairs at 5.37 Å and all at 6.57 Å) lies 39 meV per Mn higher. An order that turns over less often, as with two layers up and two down, or unevenly, as with one spin in four, lies closer to parallel spins, at +31 meV per Mn with the full k-points, but isn't counted as the best other state. The list leaves out further states, from +66 up.", "The minority spin has a gap of 1.85 eV, with the Fermi level within 0.05 eV of its lower edge."]}}